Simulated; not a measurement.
{"material": "amorphous Si₆₄Ca₂₈B₈ oxide", "family": "silicate glasses and oxynitrides", "design": {"base": "Si", "second": "B", "second_percent": 8, "third": "Ca", "third_percent": 28, "fourth": null, "fourth_percent": 0, "nitrogen": 0}, "nominal_atomic_percent": {"B": 2.99, "Ca": 10.45, "O": 62.69, "Si": 23.88}, "method": "One cell of this glass, which learned potentials quenched from the melt and DFT then relaxed. One cell's values scatter about the glass's. Springs kept the hot anions from pairing. So fast a quench leaves more disorder than a real glass has, and the composition may really crystallise or unmix. VASP then calculated the cells in r²SCAN+rVV10 at one k-point, without spin. A cell counts as relaxed if no force is over 0.15 eV/Å. A learned potential proposes how the ions follow a strain or a field, and directions in which it slides are pinned. That can leave one cell's modulus a fifth too high. The moduli are Voigt's averages, an upper bound. Neighbours are counted within 1.32 times the cation's usual distance to its three nearest anions, and their means are over the cations. The mean bond length averages each kind of bond's median. The formation energy is from the elements' crystals and molecules, whose runs had their own cutoff and k-meshes, with no correction. The electrons' responses are plain r²SCAN's. The spectrum is of independent electrons on a finer mesh, with the empty bands raised by HSE06's shift. Tauc's line is fitted where α is 30,000 to 200,000 per cm, and no gap is given where it ends well below the cells' lowest transitions. The index is at 633 nm, from ε∞ in a finite field, with that spectrum's dispersion.", "check_against_measurements": {"summary": "Against measurements on dense films and bulk glasses of oxides and oxynitrides, this method's mean error, and its root-mean-square error in a change, were: density 1% low and 5% (45 cases); Young's modulus 18% low and 21% (29 cases); index 1% high and 3% (34 cases); dielectric constant κ 3% low and 37% (76 cases); Tauc gap 13% low and 23% (31 cases, and 1 with no value). Over amorphous materials of all sorts, they were 1% high and 2% for 50 bond lengths, and 1% high and 13% for 53 coordination numbers. No formation energy or thermal conductivity was compared.", "properties": {"density": {"bar": "met", "least_change_taken_as_resolved": "12%"}, "Young's modulus": {"bar": "missed, with an error in a change of 21% (23% among films), against a bar of 11% and 64% for predicting no change", "least_change_taken_as_resolved": "26%"}, "refractive index": {"bar": "missed, with an error in a change of 4.1% among films, against a bar of 3.5% and 19% for predicting no change", "least_change_taken_as_resolved": "7%"}, "dielectric constant κ": {"bar": "missed, with an error in a change of 37% (45% among films), against a bar of 15% and 90% for predicting no change", "least_change_taken_as_resolved": "45%"}, "Tauc gap": {"bar": "missed, with an error in a change of 23%, against a bar of 9% and 39% for predicting no change", "least_change_taken_as_resolved": "26%"}, "mean bond length": {"bar": "missed, with an error in a change of 2.7% among films, against a bar of 2% and 22% for predicting no change", "least_change_taken_as_resolved": "4%"}, "mean coordination number": {"bar": "missed, with an error in a change of 13% (15% among films), against a bar of 10% and 69% for predicting no change", "least_change_taken_as_resolved": "17%"}}}, "atoms_in_the_cell": {"B": 2, "Ca": 11, "O": 62, "Si": 24}, "density_g_per_cm3": 2.509, "youngs_modulus_gpa": 63.718, "mean_coordination": 4.541, "mean_bond_length_angstrom": 1.912, "formation_energy_ev_per_atom": -3.08, "static_dielectric_constant": 6.274, "refractive_index": 1.557, "tauc_gap_ev": 6.582, "bulk_modulus_gpa": 45.844, "shear_modulus_gpa": 25.119, "electronic_dielectric_constant": 2.391, "hse06_gap_between_levels_at_gamma_ev": 5.509, "failures": [], "structure_from_the_learned_potential": {"cubic_cell_side_angstrom": 11.249, "positions_angstrom": {"B": [[7.38, 0.003, 6.99], [5.464, 6.035, 7.53]], "Ca": [[9.388, 10.798, 9.385], [11.127, 4.017, 4.392], [0.105, 10.621, 1.224], [11.078, 0.857, 5.902], [7.74, 10.425, 4.275], [8.588, 6.867, 2.651], [6.393, 5.318, 4.792], [0.661, 7.517, 2.34], [0.148, 7.111, 7.779], [7.716, 8.069, 7.945], [5.855, 2.037, 2.994]], "O": [[3.006, 7.782, 6.296], [1.864, 9.049, 1.213], [7.651, 0.925, 5.961], [4.52, 8.647, 2.108], [0.531, 8.663, 5.899], [9.356, 11.226, 0.363], [3.832, 3.29, 5.348], [2.261, 7.88, 3.781], [2.979, 10.594, 2.975], [3.15, 2.507, 2.888], [8.3, 3.227, 7.084], [1.993, 4.151, 7.067], [10.409, 4.081, 0.216], [7.441, 9.536, 9.585], [8.623, 5.629, 4.781], [1.458, 2.099, 4.915], [6.863, 0.5, 10.906], [1.075, 5.229, 9.235], [9.231, 5.617, 7.566], [9.881, 8.286, 9.121], [4.516, 5.176, 6.946], [0.085, 0.127, 8.059], [11.09, 5.753, 5.857], [0.884, 7.51, 10.021], [2.766, 5.55, 4.996], [5.364, 6.318, 8.88], [5.513, 5.767, 0.18], [0.846, 3.566, 2.253], [8.429, 2.377, 0.526], [10.374, 8.262, 0.679], [1.133, 5.723, 0.683], [4.762, 7.162, 4.337], [7.952, 4.968, 0.611], [4.052, 0.948, 4.678], [7.48, 0.573, 2.3], [10.845, 3.467, 7.995], [0.235, 9.955, 10.189], [9.442, 7.787, 6.197], [6.997, 3.095, 4.693], [4.102, 1.609, 10.42], [2.417, 11.173, 9.543], [4.993, 10.679, 9.342], [10.562, 5.535, 2.533], [6.591, 5.792, 2.618], [7.334, 9.969, 6.663], [3.885, 10.574, 0.487], [10.213, 8.238, 3.671], [1.356, 1.135, 1.312], [9.877, 10.34, 5.19], [9.658, 2.406, 5.045], [1.951, 2.75, 9.265], [2.645, 3.356, 0.469], [2.585, 10.352, 5.643], [4.175, 4.123, 9.72], [3.201, 6.417, 10.41], [7.274, 0.504, 8.301], [8.721, 3.885, 9.556], [6.976, 8.457, 3.397], [1.727, 9.261, 7.989], [5.833, 3.475, 1.473], [5.009, 9.776, 4.436], [6.453, 6.522, 6.805]], "Si": [[1.637, 6.168, 10.463], [8.143, 2.482, 5.618], [1.126, 10.508, 8.896], [4.605, 5.634, 10.141], [9.535, 6.121, 5.96], [8.034, 0.798, 0.794], [2.016, 9.052, 6.4], [3.239, 2.938, 10.284], [9.271, 4.034, 8.062], [6.402, 4.932, 1.288], [0.043, 4.705, 1.397], [3.832, 0.025, 10.301], [3.649, 10.648, 4.426], [3.269, 4.553, 6.17], [8.823, 3.794, 11.179], [5.392, 8.438, 3.469], [10.315, 8.808, 5.148], [10.821, 8.412, 10.425], [6.586, 10.867, 9.57], [1.136, 3.826, 8.397], [3.27, 9.623, 1.667], [3.175, 7.108, 4.773], [2.984, 2.195, 4.487], [2.001, 2.5, 1.7]]}}, "structure_relaxed_by_dft": {"cubic_cell_side_angstrom": 11.211, "positions_angstrom": {"B": [[7.344, 11.204, 6.977], [5.45, 6.037, 7.458]], "Ca": [[9.341, 10.749, 9.359], [11.081, 4.017, 4.38], [0.104, 10.598, 1.231], [11.05, 0.846, 5.889], [7.673, 10.386, 4.278], [8.578, 6.882, 2.573], [6.38, 5.286, 4.741], [0.673, 7.483, 2.344], [0.129, 7.09, 7.765], [7.667, 8.018, 7.933], [5.814, 2.058, 2.96]], "O": [[2.976, 7.715, 6.298], [1.859, 9.015, 1.198], [7.62, 0.915, 5.947], [4.507, 8.6, 2.095], [0.514, 8.651, 5.907], [9.316, 11.178, 0.382], [3.838, 3.276, 5.331], [2.242, 7.897, 3.796], [2.971, 10.546, 2.986], [3.182, 2.485, 2.877], [8.254, 3.218, 7.057], [1.972, 4.123, 7.024], [10.395, 4.045, 0.208], [7.411, 9.481, 9.572], [8.6, 5.595, 4.737], [1.467, 2.066, 4.89], [6.824, 0.485, 10.888], [1.1, 5.221, 9.198], [9.186, 5.613, 7.535], [9.819, 8.241, 9.09], [4.469, 5.201, 6.905], [0.077, 0.118, 8.041], [11.053, 5.75, 5.84], [0.851, 7.484, 10.006], [2.714, 5.512, 4.943], [5.367, 6.343, 8.81], [5.534, 5.797, 0.137], [0.868, 3.542, 2.254], [8.39, 2.37, 0.538], [10.29, 8.198, 0.702], [1.163, 5.692, 0.685], [4.733, 7.11, 4.32], [7.957, 4.974, 0.628], [4.071, 0.93, 4.679], [7.43, 0.575, 2.316], [10.795, 3.465, 7.986], [0.197, 9.91, 10.177], [9.393, 7.773, 6.164], [6.972, 3.072, 4.652], [4.121, 1.612, 10.347], [2.386, 11.131, 9.561], [4.96, 10.609, 9.311], [10.537, 5.513, 2.522], [6.559, 5.824, 2.59], [7.29, 9.916, 6.649], [3.897, 10.566, 0.516], [10.201, 8.212, 3.648], [1.394, 1.113, 1.3], [9.831, 10.323, 5.16], [9.637, 2.393, 5.037], [1.953, 2.737, 9.234], [2.669, 3.35, 0.465], [2.603, 10.303, 5.658], [4.171, 4.145, 9.665], [3.207, 6.449, 10.35], [7.236, 0.494, 8.29], [8.667, 3.89, 9.53], [6.97, 8.422, 3.385], [1.715, 9.209, 7.998], [5.803, 3.498, 1.434], [5.008, 9.711, 4.43], [6.452, 6.488, 6.724]], "Si": [[1.647, 6.166, 10.429], [8.115, 2.466, 5.591], [1.11, 10.458, 8.896], [4.608, 5.661, 10.072], [9.49, 6.112, 5.924], [7.992, 0.789, 0.81], [2.009, 9.007, 6.404], [3.255, 2.942, 10.234], [9.221, 4.035, 8.034], [6.386, 4.952, 1.263], [0.065, 4.678, 1.392], [3.821, 0.027, 10.277], [3.655, 10.595, 4.432], [3.246, 4.539, 6.129], [8.801, 3.781, 11.148], [5.383, 8.376, 3.453], [10.274, 8.789, 5.127], [10.74, 8.369, 10.41], [6.55, 10.81, 9.552], [1.133, 3.815, 8.367], [3.264, 9.592, 1.666], [3.145, 7.072, 4.761], [2.998, 2.17, 4.478], [2.027, 2.487, 1.695]]}}, "run_times": ["melt and quench on the learned potential PET-MAD-S 1.6 (with VASP's single points, to correct its pressure), 6 runs (99 to 102 atoms): 5,075 to 7,399 s each on 4 vCPUs (AMD EPYC, Intel Xeon).", "r²SCAN+rVV10 relaxation in VASP, 6 runs (99 to 102 atoms): 277 to 1,961 s each on 16 vCPUs (AMD EPYC, Intel Xeon).", "r²SCAN response to a field in VASP, 4 runs (99 to 102 atoms): 780 to 2,984 s each on 16 vCPUs (AMD EPYC, Intel Xeon).", "r²SCAN+rVV10 force constants in VASP, 4 runs (99 to 102 atoms): 518 to 1,382 s each on 16 vCPUs (AMD EPYC, Intel Xeon).", "r²SCAN+rVV10 elastic constants in VASP, 6 runs (99 to 102 atoms): 685 to 1,883 s each on 16 vCPUs (AMD EPYC, Intel Xeon).", "HSE06 levels in VASP, 4 runs (99 to 102 atoms): 203 to 298 s each on 16 vCPUs (AMD EPYC).", "r²SCAN optical spectrum in VASP, 4 runs (99 to 102 atoms): 690 to 926 s each on 16 vCPUs (AMD EPYC)."]}